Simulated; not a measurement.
{"formula": "Cu6MnO8", "space_group": "Fm-3m", "property": "band gap", "method": {"name": "HSE06, without phonons or spin–orbit coupling", "program": "dft", "known_error": "In our tests HSE06 and r²SCAN disagreed on which magnets are half-metals, as on Co₂MnSi and Co₂FeSi, and we have no test of one spin's gap against measurement."}, "notes": ["HSE06 exaggerates a metal's splitting of the spins, and can make a half-metal of one that really has no such gap, or no moments.", "The calculation keeps the crystal's symmetry, so it could miss a gap that needs orbitals or charges to order, or atoms to pair.", "The remaining notes are on the crystal's structure and ground state.", "r²SCAN binds monovalent Cu in oxides too weakly against divalent Cu and the metal, by about 0.1 eV for each Cu atom in our test against measurement. So it makes Cu₂O unstable against CuO and Cu, though the real one is stable.", "r²SCAN+U can choose the wrong magnetic order, or give one to a crystal that really has none."], "caution": "Some of these results are doubtful; see the notes after them.", "values": {"band_gap_eV": 0.0, "gap_of_one_spin_eV": 1.28, "sizes_of_the_largest_moments_within_atomic_spheres_μB": {"Mn": 3.77, "Cu": 0.67}}, "structure": {"cell": {"a": 9.049}, "sites": [["Cu", "24d", 0, 0.25, 0.25], ["Mn", "4a", 0, 0, 0], ["O", "32f", 0.1408, 0.1408, 0.1408]], "relaxed_in": "r²SCAN+U (U = 1.7 eV on Mn)", "starting_structure": "a calculated one from the Materials Project"}, "ground_state": {"method": "r²SCAN+U", "program": "dft", "energy_above_hull_meV_per_atom": 79, "band_gap_eV": 0.0, "magnetic_order": "ferrimagnetic"}, "notes_on_the_results": {"notes": ["It is a half-metal in HSE06: the majority spin has a gap of 1.28 eV, with the Fermi level about 0.9 eV above the gap's lower edge.", "In r²SCAN+U it isn't a half-metal.", "HSE06's run for the gap ends with other moments than the ground state's: the net moment per formula unit goes from 2.26 to 1.00 μB.", "The remaining notes are on the crystal's structure and ground state.", "In its magnetic order, a distortion strains the crystal by up to 1.0% and shifts atoms by up to 0.02 Å, which is averaged out in the structure that is given.", "The crystal comes out as a metal with its U, which suits insulators: a U favours moments, and an order of charges or orbitals that would open a gap can be missed."]}, "run_times": {"this_property": ["HSE06 single point with band energies, 2 runs (15 atoms, 75 k-points, bands at 10 k-points, spin-polarised): 73 to 76 s each on 16 vCPUs (Intel Xeon).", "PBEsol+U single point, 2 runs (15 atoms, 16 k-points, spin-polarised): 6 s each on 4 vCPUs (Intel Xeon).", "PBEsol+U search for the lowest filling of the orbitals (15 atoms, 16 k-points, spin-polarised, light settings): 40 s on 4 vCPUs (Intel Xeon).", "Together these used 43 vCPU-minutes."]}}